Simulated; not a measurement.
{"fragment": "Ru", "formula": "Ru", "covered_by": "CO*, 6 in the cell, or 5.9 a nm²", "face": "Ru(0001)", "about": "Part of a network of reactions for the thermal atomic layer deposition of Ru on itself. The slab was cut from the crystal at rev-vdW-DF2's lattice (a = 2.711, c = 4.276 Å), and is 6.4 Å thick, with its lowest 50% of atoms held. In rev-vdW-DF2's tests of this slab with Cl, CO and an adatom, a finer k-mesh than the energies' moved an energy of adsorption by up to 0.01 eV (0.5%), a wider cell (where the site was the same) by 0.01 eV (0.6%), and more held layers by 0.07 eV (3.3%), where the percentages are of those energies' mean size.", "method": "Plane-wave PAW DFT in our DFT code. rev-vdW-DF2 made the structures and vibrations, from starts that learned potentials proposed, and r²SCAN+rVV10, optB88-vdW and RPBE are single points on those structures. optB88-vdW is close kin to rev-vdW-DF2, so their agreement shows little. RPBE has no dispersion, so it binds large fragments too weakly, to the slab and to each other. A star marks what is adsorbed. Energies are electronic, with no zero-point energy unless they say so. PET-MAD ran with D3 dispersion. The slab is Ru64, with its lowest 32 atoms held, in a cell of 1.02 nm² by 22.5 Å, with a dipole correction. Its k-mesh is 2×2 shifted for structures and 3×3 shifted for energies, which are extrapolated from a Gaussian smearing of 0.2 eV. Each energy had a search for lower electronic states. rev-vdW-DF2's also tested for a magnet, and the other methods have spin only where it found one. In a bond or a structure the slab's atoms are marked (s) and the layer's (l), and z is from the slab's highest atom under the layer alone. Atoms count as bonded within 1.22 times the sum of their covalent radii plus 0.1 Å, and hollows of different stacking aren't told apart. Wavenumbers are with the slab held still, so by the reduced mass the stretch of a bond to one of its atoms is too low, by up to about half where that atom is much the lighter. The layer is held still too, so the stretch of a heavy atom's bond to one of its light atoms can be several times too low. The layer's copies are spectators, and whatever the equation names is added to them. Every structure has that same count, which stay whole on the slab but are arranged anew, and its energy is taken against the layer alone, as its own search arranged it, which needn't be the lowest way. What is added can squeeze the spectators into the rest of a small cell, which can cost more than on a wide face at this coverage. Only a metal atom that is added, bare or in a complex, may bond to spectators, and not if one of its ligands is their like. Any other bond to one counts as another species, and so as another step. Whether such a layer would form, or last at a process's temperature, isn't tested here.", "the_layer_alone_in_rev-vdW-DF2": {"copies_by_their_bonds": {"C to 1 Ru": 6}}, "known_errors": ["Against 9 binding energies of H, O and small molecules on Ru, Rh and Ir, derived from measurements, the mean absolute error was 0.33 eV (29% of the mean size) in rev-vdW-DF2, 0.49 (43%) in r²SCAN+rVV10, 0.33 (29%) in optB88-vdW and 0.29 (25%) in RPBE. In rev-vdW-DF2, all of them were too strong. RPBE's error is mostly that of NH₃ and two alkanes, which it binds too weakly or not at all. In rev-vdW-DF2, 7 differences between them of over 0.2 eV (0.61 on average) were 25% off, and 100% had the right sign. So rev-vdW-DF2 missed our pass mark (0.2 eV and 25%, with differences under 50% off and 85% right in sign). Trends between faces are barely tested. No measured case had a halogen, a precursor or a large ligand, or was on Mo or a compound.", "That check is of clean faces. Among spectators only two values were checked, water's binding among O on Ru and CO's barrier to burning among O on Rh (with 0.44 of a layer, against the measured 0.5), and the mean absolute error was 0.18 eV (20% of the mean size) in rev-vdW-DF2, 0.33 (37%) in r²SCAN+rVV10, 0.18 (21%) in optB88-vdW and 0.27 (30%) in RPBE. These are too few for a pass.", "A lower arrangement may exist. A fragment that is no step's reactant has seldom had such a start.", "Of 161 random states and tops on covered faces, a search twice as long from another seed found one lower by over 0.1 eV for 29 (18%), by 1.12 eV at most, and only a higher one for 25. It found one for 1 of the 2 that had none.", "In 14 random cases with no spin in the narrower cells, VASP's r²SCAN+rVV10 gave the saddles' heights over their two ends within 0.008 eV of this program's on average (1.0% of their mean size), and 0.04 eV at worst."], "search": "The learned potential PET-MAD relaxed 72 starts, and then 32 changes to the lowest. Another learned potential relaxed the lowest again. DFT relaxed 5 of the proposed structures.", "reaction": "Ru(solid) → Ru*", "its_energy_eV": {"covered": {"rev-vdW-DF2": 1.61, "r²SCAN+rVV10": 1.66, "optB88-vdW": 1.52, "RPBE": 1.63, "range": "0.14 eV, 9% of their mean size (0.14 eV without RPBE)", "signs": "agree"}, "clean": {"rev-vdW-DF2": 1.34, "r²SCAN+rVV10": 1.37, "optB88-vdW": 1.26, "RPBE": 1.24}}, "rise_from_the_clean_face_eV": {"rev-vdW-DF2": 0.27, "r²SCAN+rVV10": 0.29, "optB88-vdW": 0.26, "RPBE": 0.4, "range": "0.14 eV, 46% of their mean size (0.03 eV without RPBE)", "signs": "agree"}, "in_rev-vdW-DF2": {"bonded": "Ru to 3 Ru", "bonded_on_the_clean_face": "Ru to 3 Ru", "bonds_to_the_slab_Å": {"Ru1–Ru(s)": [2.33, 2.39, 2.39]}, "bader_charge_e": 0.03, "work_function_eV": {"the_layer_alone": 6.17, "with_it": 5.83}, "wavenumbers_cm-1": "109 123 212", "to_the_nearest_spectators_Å": ["Ru1–C(l) 3.47", "Ru1–C(l) 3.99", "Ru1–C(l) 3.99"], "structure_Å": "Ru1 0.00 0.00 1.59; Ru(s) -1.43 -0.84 -0.05; Ru(s) 0.09 1.71 -0.07; Ru(s) 1.52 -0.79 -0.07; C(l) 3.00 1.72 1.88; C(l) -1.08 3.83 1.88; C(l) 2.80 -2.83 1.88"}, "run_times": ["a search for a fragment's layers with the learned potential PET-MAD (104 atoms): 2,716 s on 16 vCPUs (AMD EPYC).", "anneals by molecular dynamics, and relaxations with a learned potential, and not DFT (76 atoms): 101 s on one shared H100.", "relaxations with a learned potential, and not DFT, 2 runs (76 to 77 atoms): 2 s each on one shared H100.", "rev-vdW-DF2 relaxation of a slab in our DFT code, 10 runs (76 to 77 atoms): 64 to 380 s each on 16 vCPUs (AMD EPYC, Intel Xeon).", "rev-vdW-DF2 single point on a slab in our DFT code, with a search for lower electronic states, 3 runs (76 to 77 atoms): 46 to 309 s each on 16 vCPUs (AMD EPYC).", "a search for a fragment's poses with the learned potential PET-MAD (65 atoms): 34 s on 16 vCPUs (AMD EPYC).", "a search for a fragment's poses among spectators with the learned potential PET-MAD (77 atoms): 222 s on 16 vCPUs (AMD EPYC).", "r²SCAN+rVV10 single point on a slab in our DFT code, with a search for lower electronic states, 2 runs (76 to 77 atoms): 111 to 130 s each on 16 vCPUs (AMD EPYC).", "optB88-vdW single point on a slab in our DFT code, with a search for lower electronic states, 2 runs (76 to 77 atoms): 48 s each on 16 vCPUs (AMD EPYC).", "RPBE single point on a slab in our DFT code, with a search for lower electronic states, 2 runs (76 to 77 atoms): 41 to 139 s each on 16 vCPUs (AMD EPYC, Intel Xeon).", "rev-vdW-DF2 force constants of an adsorbate by finite differences in our DFT code (77 atoms): 271 s on 16 vCPUs (Intel Xeon)."]}